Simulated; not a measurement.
{"formula": "Na2UF8", "space_group": "I4/mmm", "property": "point defect", "of": {"defect": "Sm on Na's site"}, "method": {"name": "r²SCAN supercell at one k-point, searched from several starting structures in PBEsol, relaxed in VASP, given its energies by single points in our DFT code, corrected for its size, and set against HSE06's band edges, with the 4f electrons of Sm held in the core, as many as Sm³⁺ has", "program": "VASP 6.6.1 for the supercells' structures, with our DFT code for their energies, our DFT code for the band edges and the permittivity, and pydefect 0.10.1 for the correction", "known_error": "This sort of defect wasn't checked systematically, but donors' levels deeper than 0.1 eV were 0.4 eV from measured ones on average, and anion vacancies' 0.6 eV; any level at which the 4f shell of Sm gains or loses an electron is missing, and so is any charge that needs one; formation energies were 0.5 eV off for Schottky and Frenkel pairs, nearly all in halides, and a like calculation of neutral oxygen vacancies was 0.8 eV off. All those tests but the oxygen vacancies' had VASP's energies for the supercells, and not our DFT code's. The cells weren't relaxed again in our DFT code, which would usually change the energies only slightly. A capture's relaxation and emission peak are more sensitive to that."}, "notes": ["Charges from +2 to 0 were calculated, in a supercell of 55 atoms whose images lie 10.1 Å apart. There, at one mean-value k-point, away from Γ, VASP relaxed ten defect structures with PBEsol, and then, with r²SCAN, the best at each charge that the defect held. A relaxation stops, often at its first step in the second functional, once it is predicted to gain under 4 meV more in the first or 8 meV in the second, and that gain is counted. One that runs out of steps may have up to 50 meV left. The size correction (after Kumagai and Oba) uses a static permittivity of 4.5 to 6.3 by axis.", "The competing phases have Sm only as trivalent, so a real phase with another valence could raise the defect's least cost.", "The remaining notes are on the crystal's structure and ground state.", "In our tests against measurement, r²SCAN bound uranium's fluorides and chlorides too strongly, by 0.06 to 0.24 eV per atom, and most at its highest valences.", "Where empty 5f levels set the gap, that in r²SCAN can be far narrower than a hybrid functional's, and we haven't tested it against measurement.", "With spin–orbit coupling a gap in r²SCAN is usually too narrow, so it needn't be nearer the real one than the gap without."], "caution": "Some of these results are doubtful; see the notes after them.", "structure": {"cell": {"a": 5.497, "c": 10.466}, "sites": [["Na", "4d", 0, 0.5, 0.25], ["U", "2a", 0, 0, 0], ["F", "16m", 0.2215, 0.2215, 0.1182]], "relaxed_in": "r²SCAN", "starting_structure": "a calculated one from the Materials Project"}, "values": {"host_band_gap_eV": 4.66, "stable_charges": [2, 1, 0], "further_charges_may_be_stable": true, "transition_levels": [{"charges": "+2/+1", "above_valence_band_eV": 2.98, "below_conduction_band_eV": 1.68}, {"charges": "+1/0", "above_valence_band_eV": 3.44, "below_conduction_band_eV": 1.22}], "formation_energy_with_fermi_level_at_valence_band_top_eV": {"+2": -4.28, "+1": -1.3, "0": 2.14}, "formation_energy_with_fermi_level_in_mid_gap_eV": 0.38, "growth_for_these_energies": {"favours_the_defect": "most", "chemical_potentials_from_elements_at_0_K_eV": {"Sm": -13.66, "Na": -4.62}, "in_equilibrium_with": ["solid NaSmF₄ (structure by analogy)", "solid NaUF₆ from our own calculations"]}, "unpaired_electrons_outside_4f_shells": {"+2": 0, "+1": 1, "0": 2}, "capture_of_a_carrier": {"charge_before": 1, "captures": "hole", "zero_phonon_line_eV": 2.98, "relaxation_energy_eV": 0.55, "mean_phonon_energy_meV": 66, "huang_rhys_factor": null, "classical_barrier_to_nonradiative_capture_eV": null, "emission_peak_if_radiative_eV": 2.43, "emission_width_at_300_K_eV": 0.48}}, "ground_state": {"method": "r²SCAN", "program": "our DFT code", "energy_above_hull_meV_per_atom": 0, "magnetic_order": "none"}, "notes_on_the_results": {"notes": ["Those differ slightly, which adds to the error of any difference between the runs, and can by itself fail a check.", "Aligned by the mean electrostatic potential, HSE06's valence-band top lies 1.05 eV below r²SCAN's, and its conduction-band bottom 0.40 eV above r²SCAN's, whose gap is 3.22 eV with the supercell's settings. These values leave out spin–orbit coupling, which narrows the ground state's gap by 0.18 eV. Unless it is said below, a deep level stays put while those edges move, so its depth changes by that edge's shift.", "The formation energies and levels are from single points in our DFT code with r²SCAN, at the same k-point, on the structures that VASP relaxed: the perfect cell's and the defect's at charges of +2, +1 and 0. The elements' energies are our DFT code's too, as the chemical potentials are. The structures, the spins, the orbitals that decide which states count and the relaxation that follows a capture are VASP's. So are r²SCAN's own gap and band edges above, and the energy by which the perfect crystal traps a carrier, which therefore compares only roughly with the energies here. Our DFT code holds the 4f electrons of Sm in the core too, with an f projector that was set by agreement with VASP.", "At a charge of +2, it has 8 F at 2.33 Å, where Na had 8 F at 2.39 Å. At a charge of +1, with one unpaired electron and 77% of the atoms' spin on three U, it has 8 F at 2.32 Å, where Na had 8 F at 2.39 Å. At a charge of 0, with two unpaired electrons and 89% of the atoms' spin on four U, it has 8 F at 2.32 Å, where Na had 8 F at 2.39 Å.", "At a charge of +1 the defect can capture a hole from the valence-band top, which frees 2.98 eV. The atoms then move, by 0.9 amu^½ Å in mass-weighted distance, and give 0.55 eV to phonons, so the emission peaks at 2.43 eV. Of that relaxation, 0.43 eV is the correction for the cell's size, mostly for the ions' polarisation beyond it. The motion and its forces are only those within the cell. By the forces that set off that motion, the phonons' mean energy is 66 meV. That makes the band 0.45 eV wide at half its height in the cold, and 0.48 eV at 300 K. The classical barrier to capture and the Huang–Rhys factor are too sensitive to the small forces that were left on the initial structure to be given. Any error in HSE06's gap passes into these energies. Stiff modes rule the phonons' mean energy, so a Huang–Rhys factor made from it would be a lower bound. This isn't the light of a transition within Sm's own d or f shells, which wasn't calculated. The hole is taken from its band's edge, though by this method it first traps itself in this crystal, by 1.49 eV, which would lower the zero-phonon line by as much. In our tests in GaN, this method's emission peaks were 0.15 to 0.9 eV too low.", "The 4f electrons of Sm are held in the core, so any band edge, level or trapping that they would bring is left out. Much of the conduction-band bottom lies on U, whose 5f levels r²SCAN misplaces, so the defect's levels are less sure than usual. No run was made at a negative charge, since the search stops where PBEsol shows no level of the defect's own for more electrons, so such a state isn't ruled out.", "F₂ is taken as no richer than at 1000 K and 1 bar, and all else is at 0 K. With the Fermi level less than 2.14 eV above the valence-band top its energy is below zero, so it would form until it had pushed the Fermi level back.", "The size correction reaches 1.7 eV, so the energy at a charge of +2 is less sure. Each charge's spin was chosen at a k-point that splits degenerate levels, and in PBEsol unless another came close there, so a higher one may be the true one. Only the nearest neighbours are listed, so longer bonds may be left out. HSE06 often makes so wide a gap too narrow, by a few tenths of an eV or, in the widest, by over 2 eV, so levels may lie further from one edge or both than is given, and one just inside the true gap may be missed. The edges' error also passes into the formation energies of charged states, and of those with a shallow or localised carrier."]}, "run_times": {"this_property": ["Our DFT code, r²SCAN single point (11 atoms, 75 k-points): 13 s on 4 vCPUs (Intel Xeon).", "Our DFT code, HSE06 single point with band energies (11 atoms, 32 k-points, bands at 1 k-point): 14 s on 16 vCPUs (AMD EPYC).", "Our DFT code, r²SCAN single point with band energies (11 atoms, 147 k-points, bands at 4 k-points): 9 s on 4 vCPUs (Intel Xeon).", "Our DFT code, r²SCAN DFPT Γ-point phonons, permittivity and Born charges with their ground state (11 atoms, 75 k-points): 88 s on 16 vCPUs (AMD EPYC).", "pydefect, finite-size charge corrections, 9 runs: 2 to 3 s each on 4 vCPUs (AMD EPYC), summing to 21 s.", "Our DFT code, r²SCAN single point, 3 runs (55 atoms, 1 k-point): from 39 s (charged cell) to 2.2 min (spin-polarised) on 16 vCPUs (Intel Xeon), summing to 4.6 min.", "Our DFT code, r²SCAN single point (55 atoms, 1 k-point): 1.7 min on 4 vCPUs (Intel Xeon).", "Its runs, timed or not, include those on the perfect crystal, and any on an element, but not those behind its hull of competing phases."]}}